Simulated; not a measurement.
{"formula": "TlAgPdBr5", "space_group": "C2/c", "property": "electric field gradients and quadrupole couplings", "method": {"name": "r²SCAN+rVV10", "program": "dft", "known_error": "In our tests on 74 crystals, 83 quadrupole couplings of various elements lay typically 10% from the measured ones, and within 25% four times in five, though small ones can be far off."}, "notes": ["The gradients are for atoms at rest. Vzz is the tensor's principal value of largest size. A coupling is the size of eQVzz/h, for the isotope's tabulated quadrupole moment Q (Stone, IAEA, INDC(NDS)-0833, 2021). A site's number counts its element's sites in the structure's order.", "Spin–orbit coupling is left out, which can move the gradients at and beside Tl. In our tests it moved some heavy elements' by next to nothing, and Bi's in Bi₂Se₃ by over half.", "We haven't compared a gradient at Tl with measurement, so the known error doesn't cover it.", "The remaining notes are on the crystal's structure and ground state.", "r²SCAN+rVV10 puts Cu's and Ag's filled d levels too high, so such a compound's gap is typically 1 to 2 eV too narrow, and can close."], "caution": "Some of these results are doubtful; see the notes after them.", "values": {"sites": {"Tl": {"Vzz_1e21_V_per_m2": 12.4, "asymmetry": 0.05}, "Ag": {"Vzz_1e21_V_per_m2": -7.09, "asymmetry": 0.12}, "Pd": {"Vzz_1e21_V_per_m2": null}, "Br1": {"Vzz_1e21_V_per_m2": 50.9, "asymmetry": 0.41, "Vzz_axis": "towards a neighbouring Pd", "isotope": "79Br", "quadrupole_coupling_size_MHz": 380, "highest_NQR_line_MHz": 195}, "Br2": {"Vzz_1e21_V_per_m2": 48.8, "asymmetry": 0.09, "Vzz_axis": "towards a neighbouring Pd", "isotope": "79Br", "quadrupole_coupling_size_MHz": 364, "highest_NQR_line_MHz": 182}, "Br3": {"Vzz_1e21_V_per_m2": 33.6, "asymmetry": 0.64, "Vzz_axis": "towards a neighbouring Pd", "isotope": "79Br", "quadrupole_coupling_size_MHz": 251, "highest_NQR_line_MHz": 134}}}, "structure": {"cell": {"a": 9.291, "b": 10.709, "c": 10.753, "beta": 115.24}, "sites": [["Tl", "4e", 0, 0.0897, 0.25], ["Ag", "4e", 0, 0.5035, 0.25], ["Pd", "4c", 0.25, 0.25, 0], ["Br", "4e", 0, 0.776, 0.25], ["Br", "8f", 0.0552, 0.3306, 0.0846], ["Br", "8f", 0.2079, 0.0338, 0.0619]], "relaxed_in": "r²SCAN+rVV10", "starting_structure": "a calculated one from the Alexandria database"}, "ground_state": {"method": "r²SCAN+rVV10", "program": "dft", "energy_above_hull_meV_per_atom": 56, "magnetic_order": "none"}, "notes_on_the_results": {"notes": ["In 10²¹ V/m², Vzz comes out as −6.26 (asymmetry 0.27) at Pd. That isn't given as a value, since it's what is left of large parts that cancel, on which our codes have disagreed.", "By Löwdin's projections, Br1's p orbital along the axis of Vzz holds 1.52 electrons, and the two across it 1.91 each on average; Br2's p orbital along the axis of Vzz holds 1.53 electrons, and the two across it 1.92 each on average; Br3's p orbital along the axis of Vzz holds 1.58 electrons, and the two across it 1.85 each on average. These counts move charge from anions to cations, so they compare only between sites with like neighbours, and to about 0.03 electron. In our tests such counts followed large changes of a gradient, but not always those of about 10%.", "At Tl and Ag, a coarser mesh of k-points may change the gradient by up to a quarter, or by 0.04 × 10²¹ V/m² where it is small."]}, "run_times": {"this_property": ["r²SCAN+rVV10 single point with electric field gradients, 2 runs (16 atoms): 16 s (192 k-points) and 57 s (420 k-points) on 16 vCPUs (Intel Xeon).", "r²SCAN+rVV10 single point (16 atoms, 192 k-points): 31 s on 16 vCPUs (Intel Xeon).", "Together these used 28 vCPU-minutes."]}}